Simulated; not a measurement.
{"formula": "CuZnRuO4", "space_group": "Imma", "property": "magnetic ground state among collinear orders", "method": {"name": "r²SCAN+U (U = 3 eV on Cu)", "program": "dft", "known_error": "It can choose the wrong order, or give one to a crystal that really has none, and on three antiferromagnets of divalent Cu in our tests, r²SCAN with a U made the strongest coupling 1.3 to 1.9 times the measured one. Its competing phases and elements may have used any of our builds. Put on one zero, their energies agreed within 0.13 meV per atom in nine of ten, but about one magnetic run in fifty ended in another state."}, "notes": ["The moments are spins alone, and a site's is that within a sphere whose radius is about 0.4 of its atom's shortest bond. That holds only a third to three quarters of a 4d or 5d ion's spin.", "A label such as O1 counts that element's sites, in the structure's order.", "Where Cu is beyond divalent, the gap and the moments can be false: r²SCAN with a U gave both to LaCuO₃, whose films are paramagnetic metals (Wang et al., arXiv:2504.07369, 2025)."], "caution": "Some of these results are doubtful; see the notes after them.", "values": {"magnetic_order": "ferrimagnetic", "kind_of_order_is_decided_in_this_method": true, "net_moment_μB_per_formula_unit": 2.0, "magnetisation_T": 0.3, "site_moments_μB": {"Cu": [0.65, -0.65], "Ru": 1.19, "O1": 0.05, "O2": 0.14}, "list_of_orders": [{"order": "the ground state's order (spins opposed in all of the Cu–Cu pairs at 2.89 Å, none of the Ru–Ru pairs at 2.91 Å, half of the Cu–Ru pairs at 3.07 Å and none of the Ru–Ru pairs at 5.40 Å)", "energy_meV_per_magnetic_atom": -32}, {"order": "Cu opposed to Ru (spins opposed in none of the Cu–Cu pairs at 2.89 Å, none of the Ru–Ru pairs at 2.91 Å, all of the Cu–Ru pairs at 3.07 Å and none of the Ru–Ru pairs at 5.40 Å)", "energy_meV_per_magnetic_atom": -31}, {"order": "spins opposed in none of the Cu–Cu pairs at 2.89 Å, none of the Ru–Ru pairs at 2.91 Å, half of the Cu–Ru pairs at 3.07 Å and all of the Ru–Ru pairs at 5.40 Å", "energy_meV_per_magnetic_atom": -10.0}, {"order": "parallel spins", "energy_meV_per_magnetic_atom": 0}]}, "structure": {"cell": {"a": 5.77, "b": 5.831, "c": 9.111}, "sites": [["Cu", "4c", 0.25, 0.25, 0.25], ["Zn", "4e", 0, 0.25, 0.6539], ["Ru", "4a", 0, 0, 0], ["O", "8h", 0, 0.0251, 0.2203], ["O", "8i", 0.2354, 0.25, 0.9819]], "relaxed_in": "r²SCAN+U (U = 3 eV on Cu)", "starting_structure": "a calculated one from the Alexandria database"}, "ground_state": {"method": "r²SCAN+U", "program": "dft", "energy_above_hull_meV_per_atom": 43}, "notes_on_the_results": {"notes": ["By their coarse meshes of k-points, the list's energies can be several meV off.", "Spins are opposed in all of the Cu–Cu pairs at 2.89 Å and in none of the Ru–Ru pairs at 2.92 Å.", "This is the lowest state found from 12 collinear starts. The list's distances and energies, per Cu or Ru atom, are from rougher runs with fewer k-points, on the structure relaxed from parallel spins. With the two compared states relaxed and with the full k-points, this state lies 35 meV per Cu or Ru atom below parallel spins. The list leaves out further states, from −9.0 up.", "In its magnetic order, a distortion strains the crystal by up to 0.3% and shifts atoms by up to 0.03 Å, which is averaged out in the structure that is given. Before that averaging, half of Cu has 6 O (4 at 1.98 and 2 at 2.42 Å) and half has 6 O (4 at 1.96 and 2 at 2.47 Å).", "The electrons with a U may settle in several states, and this is the lowest that a search found in this cell.", "The crystal has moments on Ru, which has no U, and in our tests on such compounds so narrow a gap in r²SCAN+U was typically a seventh of HSE06's.", "The ground state leaves out spin–orbit coupling, which is strong on Ru, and can change or remove the moments, and with them the order and any gap."]}}